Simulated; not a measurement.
{"formula": "Mn5Rh", "space_group": "Cmmm", "property": "magnetocrystalline anisotropy and orbital moments", "method": {"name": "r²SCAN with spin–orbit coupling, in the projected form, by second variation, summed by tetrahedra", "program": "dft", "known_error": "On 20 ferromagnetic metals in our tests, given their measured structures and orders, it had the measured easy direction for 16 and the anisotropy constant within a factor of two for 10, but another order can reverse its sign. r²SCAN has no unique form for spins that can tilt. On 60 random magnets with small cells, in the DFT code but with smearing, older PAW data and coarser k-meshes, the spin–orbit part in its multicollinear form, which we trust less, differed from the projected form's by a median of 21%, and had the other sign for 6. In the projected form, second variation came within 10% of self-consistent runs for 56 of the 58 of those that had both."}, "notes": ["The anisotropy field is 2K/M, the magnetic hardness is √(K/μ₀M²), and the bound on the energy product is for a coercivity as large as that field.", "The anisotropy is for 0 K, and includes the dipolar energy. We haven't tested the orbital moments against measurements.", "The remaining notes are on the crystal's structure and ground state.", "A non-collinear magnetic order, of which none was calculated, may be lower.", "r²SCAN can give a metal moments that are too large, or that the real one lacks, and can choose the wrong order.", "r²SCAN's large moments on Mn made several metals' volumes over 5% too large in our tests."], "caution": "The crystal's structure or ground state is in some doubt; see the notes after the results.", "structure": {"cell": {"a": 3.829, "b": 11.484, "c": 3.861}, "sites": [["Mn", "2a", 0, 0, 0], ["Mn", "4i", 0, 0.3381, 0], ["Mn", "4j", 0, 0.165, 0.5], ["Rh", "2c", 0.5, 0, 0.5]], "relaxed_in": "r²SCAN", "starting_structure": "a calculated one from the Alexandria database"}, "values": {"anisotropy_constant_MJ_per_m3": 0.29, "anisotropy_energy_meV_per_magnetic_atom": 0.031, "easy_axis": "a", "hard_axis": "c", "direction_is_clear_of_the_k_point_error": true, "anisotropy_field_T": 1.6, "magnetic_hardness_parameter": 1.35, "bound_on_the_energy_product_kJ_per_m3": 40, "spin_magnetisation_T": 0.45, "orbital_moments_μB": {"spins along a": {"Mn1": 0.011, "Mn2": 0.012, "Mn3": 0.011, "Rh": 0.016}, "spins along b": {"Mn1": 0.014, "Mn2": 0.009, "Mn3": 0.012, "Rh": 0.0}}}, "ground_state": {"method": "r²SCAN", "program": "dft", "energy_above_hull_meV_per_atom": 22, "magnetic_order": "ferrimagnetic", "kind_of_order_is_decided_in_this_method": false}, "notes_on_the_results": {"notes": ["In the calculated order, spins are opposed in all of the Mn1–Mn2 pairs at 2.67 Å and in none of the Mn1–Mn3 pairs at 2.71 Å. An element's sites are numbered as they come in the structure. The real crystal's pattern can be another.", "Spin–orbit coupling is added to the collinear state by second variation. In r²SCAN the spin moments within atomic spheres are Mn1 3.64, Mn2 −3.86, Mn3 3.68, Rh 0.11 μB.", "The easiest direction is a. Spins along b cost 0.0308 meV per magnetic atom more, and along c, the hardest, 0.1102. The barrier between the first two is K = 0.291 MJ/m³, to within about 0.018 from the k-points and how they are summed.", "In meV per magnetic atom, the energy along b less that along a is made of +0.089 from spin–orbit coupling in second variation with smearing, +0.004 from removing the smearing and −0.062 from the dipolar fields between the atoms (without a sample's shape). Half the change in each element's spin–orbit energy is Mn −0.007, Rh +0.094. That splits what two elements cause together equally between them, and would add up to the first part if second order were exact.", "Orbital moments are means over a site's atoms, projected on orthogonalised (Löwdin) atomic orbitals, in second variation, and positive where parallel to the atom's spin.", "The dipolar part is summed over the spin density of the run without spin–orbit coupling. It leaves out each atom's field on itself, taking an atom to be all the points that lie nearest to it. With touching spheres as the atoms, it would be −0.063 meV per magnetic atom, in place of −0.062.", "In its projected form, r²SCAN sees the spin density only along the direction that is being tested, so a tilt of the spins away from that direction has no exchange field.", "The finest k-mesh has 4,608 points. The directions' energies are summed on it by tetrahedra, which have no smearing but converge more slowly with the k-mesh. The density, the spin and orbital moments and the elements' shares have a Gaussian smearing of 0.1 eV. The PAW data and the cutoff, of 528 eV, are the defaults of the DFT code.", "The remaining notes are on the crystal's structure and ground state.", "The magnetic order is undecided, since the lowest states are too close to rank with confidence."]}, "run_times": {"this_property": ["r²SCAN single point (6 atoms, 576 k-points, spin-polarised): 15 s on 4 vCPUs (Intel Xeon).", "NumPy and SciPy, dipolar sum over the spin density: 2 s on 4 vCPUs (Intel Xeon).", "r²SCAN single point with force-theorem magnetic anisotropy, continued from the converged state (6 atoms, 576 k-points, 4,608-point k-mesh for the non-self-consistent bands, spin-polarised): 2.6 min on 4 vCPUs (Intel Xeon).", "Together these used 11 vCPU-minutes."]}}